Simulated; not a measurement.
{"formula": "CaMg8Ir4", "space_group": "I4/mmm", "property": "optical response and colour of a metal", "method": {"name": "r²SCAN", "program": "dft", "known_error": "In our tests on 21 metals, its reflectance near 633 nm missed the measured one by 4 percentage points in the median, but by 19 to 28 in copper, TiN and AuAl₂, and in an earlier test by 38 in VN."}, "notes": ["The spectrum is that of independent particles, without local fields or spin–orbit coupling. The free electrons' damping isn't calculated, but taken as 0.1 eV. The transitions between bands are smeared by 0.1 eV, and their lifetimes, which would smooth peaks and dips, are left out.", "A reflectance is a flat surface's at normal incidence, and the colour is that of its mirror reflection in daylight. They and ε are means over polarisations. The film is free-standing and has that mean ε, and the sunlight is AM1.5G. The sphere is far smaller than the wavelength, and a value for a range is a mean over photon energy.", "The lowest plasmon is taken as the first energy at which ε₁ rises through zero with an ε₂ under 2, or under 5 if that zero is sharp. The strongest peak of energy loss can lie far higher. Over 8 eV ε₁ often grazes zero, so the plasmon can be many eV wide, and another zero could have counted. Its energy hasn't been tested against measurement."], "values": {"unscreened_plasma_energy_of_free_electrons_eV": 3.9, "least_unscreened_plasma_energy_over_polarisations_eV": 3.47, "polarisation_of_plasmon_and_onset": "across c", "lowest_plasmon_eV": 11.19, "interband_onset_eV": null, "reflectance_percent": {"450 nm": 43, "550 nm": 49, "633 nm": 49, "650 nm": 50}, "permittivity_at_633_nm": {"ε1": -2.7, "ε2": 12}, "interband_ε2": {"0.5 eV": 72, "0.75 eV": 43, "1 eV": 25, "1.25 eV": 16, "1.5 eV": 14, "2 eV": 12, "3 eV": 7.8, "5 eV": 5.7}, "plasmonic_quality_−ε1/ε2_at_633_nm": 0.22, "colour_CIELAB": {"L*": 75, "a*": -3, "b*": 6, "C*": 6}, "sunlight_absorbed_by_an_opaque_piece_percent": 42, "daylight_through_a_10_nm_film_percent": 36, "width_of_hyperbolic_range_eV": 0.0, "absorption_of_a_small_sphere_in_water_um2_per_um3": {"400 to 700 nm": 24, "700 to 1350 nm": 8.0}, "mean_interband_ε2_from_800_to_2500_nm": 30}, "structure": {"cell": {"a": 9.134, "c": 5.7}, "sites": [["Ca", "2a", 0, 0, 0], ["Mg", "8i", 0.3271, 0, 0], ["Mg", "8j", 0.2737, 0.5, 0], ["Ir", "8f", 0.25, 0.25, 0.25]], "relaxed_in": "r²SCAN", "starting_structure": "a calculated one from the Alexandria database"}, "ground_state": {"method": "r²SCAN", "program": "dft", "energy_above_hull_meV_per_atom": 36, "magnetic_order": "none"}, "notes_on_the_results": {"notes": ["The free electrons' plasma energy is 3.90 eV (4.1 across c and 3.5 along c). The plasmon is given for light polarised across c, where the crystal conducts best. That polarisation's ε₁ first rises through zero at 3.18 eV, but with an ε₂ of 8.2 that is too damped to count as a plasmon. The lowest zero that is sharp, or has little loss, is the plasmon at 11.19 eV.", "Up to 8 eV, the mean ε₂ of the transitions between bands has a local peak of 11 at 3.7 eV. For light polarised across c, the ε₂ of the transitions between bands is already over 1 at 0.3 eV, the lowest energy that is looked at, so no onset is given. A clear window, in which it stays under 1 just above the plasmon, is looked for only where the plasmon lies under 5 eV.", "At 633 nm, by axis, ε is −4.5 + 14i across c and 0.98 + 8.4i along c. Depending on the polarisation, it reflects 55% across c and 37% along c, a contrast of 18 points.", "The absorption of a small sphere of it in water has no strong, clear peak between 0.5 and 5 eV, but rises to 95 μm² per μm³ by 5 eV. The sphere's plasmon needs ε₁ near −3.5 and a small ε₂.", "From 1.90 eV to 3.17 eV, ε₁ is negative for one polarisation and positive for another, and that is the widest of several such stretches. But to count as hyperbolic it has to be larger in size than ε₂ in both, and no such range is 0.05 eV wide. Within that stretch it comes nearest at 2.16 eV, where ε is −4.1 + 13i across c and 3.0 + 9.6i along c."]}, "run_times": {"this_property": ["r²SCAN single point with independent-particle optics (13 atoms, 256 k-points, 128-point k-mesh for the optics, 175 bands, k·p interpolation between the k-points): 93 s on 4 vCPUs (AMD EPYC)."]}}